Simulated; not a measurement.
{"formula": "C11H17NO6", "space_group": "P2_1", "property": "effective masses", "method": {"name": "r²SCAN+rVV10 without spin–orbit coupling or phonons, as the bare bands' conductivity masses, averaged over each edge's carriers at 300 K", "program": "The DFT code and BoltzTraP2 26.3.1"}, "notes": ["A carrier's mass is the harmonic mean over directions.", "The distance to the next band is the least at one k-point, among the states within 0.1 eV of the edge.", "A density-of-states mass gives the effective density of states at 300 K, and can lie under the conductivity mass where a band isn't parabolic.", "Values are capped at 50 mₑ. A heavier mass is only rough, and the interpolation's noise can make it far too light.", "Coordinates of k are in the reciprocal axes of the conventional cell.", "The remaining notes are on the crystal's structure and ground state.", "In a crystal of molecules, the gap in r²SCAN+rVV10 was typically 35 to 45% narrower than by G₀W₀ in our tests."], "values": {"electron_mass_mₑ": 47, "electron_masses_by_direction_mₑ": {"at 8° from the normal to the ab plane": 22, "at 8° from a": "over 50", "along b": "over 50"}, "electron_density_of_states_mass_mₑ": 19, "effective_density_of_conduction_states_at_300_K_per_cm3": 2.1e+21, "conduction_bottom_at": "zone-boundary point k = (0, 0, 0.5)", "distance_to_the_next_conduction_band_eV": 0.0, "hole_mass_mₑ": 40, "hole_masses_by_direction_mₑ": {"at 2° from c": 23, "at 2° from the normal to the bc plane": 40, "along b": "over 50"}, "hole_density_of_states_mass_mₑ": 16, "effective_density_of_valence_states_at_300_K_per_cm3": 1.6e+21, "valence_top_at": "Γ", "distance_to_the_next_valence_band_eV": 0.0}, "structure": {"cell": {"a": 5.676, "b": 15.705, "c": 6.621, "beta": 97.77}, "sites": [["C", "2a", 0.0091, 0, 0.4236], ["C", "2a", 0.0178, 0.7319, 0.0794], ["C", "2a", 0.0457, 0.7811, 0.2863], ["C", "2a", 0.0872, 0.8744, 0.0179], ["C", "2a", 0.1097, 0.4233, 0.688], ["C", "2a", 0.1594, 0.6514, 0.0686], ["C", "2a", 0.1764, 0.3598, 0.5244], ["C", "2a", 0.264, 0.7569, 0.4315], ["C", "2a", 0.2889, 0.1778, 0.169], ["C", "2a", 0.3284, 0.4476, 0.8363], ["C", "2a", 0.3573, 0.0533, 0.6164], ["H", "2a", 0.0527, 0.3649, 0.3835], ["H", "2a", 0.0911, 0.6017, 0.16], ["H", "2a", 0.1465, 0.6302, 0.9108], ["H", "2a", 0.1895, 0.2001, 0.2891], ["H", "2a", 0.2457, 0.6917, 0.4831], ["H", "2a", 0.2812, 0.7995, 0.5629], ["H", "2a", 0.2616, 0.1094, 0.145], ["H", "2a", 0.2806, 0.4855, 0.9624], ["H", "2a", 0.2924, 0.1164, 0.5692], ["H", "2a", 0.3217, 0.0401, 0.7709], ["H", "2a", 0.3461, 0.663, 0.1234], ["H", "2a", 0.358, 0.3696, 0.4936], ["H", "2a", 0.4237, 0.762, 0.3573], ["H", "2a", 0.4144, 0.3892, 0.8977], ["H", "2a", 0.4528, 0.4834, 0.7577], ["H", "2a", 0.4773, 0.1903, 0.2128], ["H", "2a", 0.4548, 0.5471, 0.3966], ["O", "2a", 0.0968, 0.9379, 0.9153], ["O", "2a", 0.1016, 0.5626, 0.5382], ["O", "2a", 0.117, 0.7945, 0.9459], ["O", "2a", 0.1612, 0.2781, 0.6164], ["O", "2a", 0.2234, 0.2239, 0.9835], ["O", "2a", 0.2398, 0.9886, 0.4829], ["N", "2a", 0.0548, 0.8697, 0.2173]], "relaxed_in": "r²SCAN+rVV10", "starting_structure": "a measured one from the Crystallography Open Database"}, "ground_state": {"method": "r²SCAN+rVV10", "program": "dft", "energy_above_hull_meV_per_atom": 203, "magnetic_order": "none"}, "notes_on_the_results": {"notes": ["Electrons, whose edge lies at the zone-boundary point k = (0, 0, 0.5): 21.5 mₑ at 8° from the normal to the ab plane, 91 at 8° from a and 170 along b, with a harmonic mean of 47.4. Their density-of-states mass, with all bands and valleys, is 18.9 mₑ. At the edge's own wavevector, the next band lies 0.01 eV higher. Among the states within 0.1 eV of the edge, that vertical distance falls to zero.", "Holes, whose edge lies at Γ: 22.6 mₑ at 2° from c, 40.5 at 2° from the normal to the bc plane and 140 along b, with a harmonic mean of 39.6. Their density-of-states mass, with all bands and valleys, is 15.9 mₑ. At the edge's own wavevector, the next band lies 0.01 eV lower. Among the states within 0.1 eV of the edge, that vertical distance falls to zero."], "on_the_method": {"known_error": "We have no test on crystals of molecules or on bands as narrow as its electrons' and holes', whose masses depend strongly on the functional, and whose real carriers often hop as small polarons."}}, "run_times": {"this_property": ["r²SCAN+rVV10 single point with band energies, 5 runs (70 atoms, 16 k-points): from 17 s (bands at 1 k-point) to 4.3 min (bands at 320 k-points) on 16 vCPUs (Intel Xeon), summing to 8.4 min.", "BoltzTraP2, band interpolation and Boltzmann transport (70 atoms, 8 bands, 48 irreducible k-points): 3 s on 4 vCPUs (Intel Xeon).", "Together these used 2.2 vCPU-hours."]}}